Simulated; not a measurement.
{"formula": "TbPdIn", "space_group": "P-62m", "property": "relaxed structure and formation energy", "method": {"name": "r²SCAN", "program": "our DFT code", "known_error": "On compounds of trivalent lanthanides with 4f in the core in our tests, it missed measured volumes by 1.5% and five formation enthalpies by 0.1 eV per atom on average. Its competing phases and elements may have used one too. Put on one zero, their energies agreed within 0.13 meV per atom in nine of ten, but about one magnetic run in fifty ended in another state."}, "notes": ["A learned potential took the relaxation's first steps, and DFT finished it. No distortion of lower symmetry was looked for, except any that an order of spins or orbitals brings, so the crystal may be unstable against one.", "The hull is built from a list of measured and predicted phases of these elements, in the same method. Most of those were relaxed by a learned potential and then loosely by DFT, which in a few left the potential's cell as it was.", "The states at the Fermi level are averaged over about 0.1 eV.", "A label such as Pd1 counts that element's sites, in the structure's order.", "Tb is calculated as trivalent, with its 4f electrons held in the core, so their moment and levels are left out. Its PAW file is pslibrary's, regenerated with an added f projector that was set by agreement with VASP.", "Holding 4f in the core leaves false steps in formation energy from one lanthanide to the next. The energy above the hull mostly cancels these steps. A frozen 4f shell overstates the lanthanides' contraction. In our r²SCAN tests against measured cells, insulators' volumes were typically 2% too large with Pr or Nd and 1 to 2% too small with Dy to Tm, against 0.5% too large with Y, La or Lu."], "caution": "Some of these results are doubtful; see the notes after them.", "structure": {"cell": {"a": 7.697, "c": 3.818}, "sites": [["Tb", "3f", 0.4085, 0, 0], ["Pd", "1a", 0, 0, 0], ["Pd", "2d", "1/3", "2/3", 0.5], ["In", "3g", 0.7412, 0, 0.5]], "relaxed_in": "r²SCAN", "before_relaxation": {"source": "a calculated one from the Materials Project", "space_group": "P-62m", "cell": {"a": 7.706, "c": 3.824}, "sites": [["Tb", "3f", 0.4085, 0, 0], ["Pd", "1a", 0, 0, 0], ["Pd", "2d", "1/3", "2/3", 0.5], ["In", "3g", 0.7407, 0, 0.5]]}}, "values": {"formation_energy_eV_per_atom": -0.916, "energy_above_hull_meV_per_atom": 0, "band_gap_eV": 0.0, "states_at_fermi_level_per_eV_per_atom": 0.82, "unenhanced_sommerfeld_coefficient_mJ_per_K2_per_mol_of_atoms": 1.94, "density_g_per_cm3": 9.67, "volume_Å3_per_atom": 21.77, "magnetic_order_without_4f_moments": "none", "dimensions_of_bonding": 3, "is_polar": false, "nearest_neighbours_Å": {"Pd–In": 2.76, "Tb–Pd": 3.01}, "neighbours": {"Tb": "5 Pd (4 at 3.01 and 1 at 3.14 Å) and 6 In (2 at 3.19 and 4 at 3.35 Å)", "Pd1": "6 In at 2.76 Å and 3 Tb at 3.14 Å", "Pd2": "3 In at 2.90 Å and 6 Tb at 3.01 Å", "In": "4 Pd (2 at 2.76 and 2 at 2.90 Å) and 6 Tb (2 at 3.19 and 4 at 3.35 Å)"}, "shortest_distances_of_other_pairs_Å": {"In–In": 3.45, "Tb–Tb": 3.82, "Pd–Pd": 3.82}, "lowest_mixture_of_other_formulas": [{"formula": "Tb3Pd2In4", "space_group": "P-6", "share_of_atoms": 0.5, "formation_energy_eV_per_atom": -0.831, "structure_is_by_analogy": true}, {"formula": "Tb2Pd2In", "space_group": "P4/mbm", "share_of_atoms": 0.278, "formation_energy_eV_per_atom": -0.949, "structure_is_from": "the Materials Project"}, {"formula": "TbPd2In", "space_group": "P6_3/mmc", "share_of_atoms": 0.222, "formation_energy_eV_per_atom": -0.891, "structure_is_by_analogy": true}], "energy_above_that_mixture_meV_per_atom": -39}, "measured": ["The measured Curie temperature is 70 K, by magnetisation measurements (quoted by Gupta and Suresh, arXiv:1408.3238, 2014). The calculation holds the 4f electrons of Tb in the core, and so leaves out their moments.", "The measured direction of the moments is in the basal plane, in a non-collinear structure, below 66 K, by neutron diffraction (Javorský et al., Acta Physica Polonica A, 2010). The calculation holds the 4f electrons of Tb in the core, and so leaves out their moments."], "notes_on_the_results": {"notes": ["The formation energy is relative to hcp Tb (taken without spin, though weak 5d moments would lower it by about 20 meV per atom), fcc Pd (ferromagnetic in r²SCAN, unlike the real metal; the moments lower it by about 10 meV per atom) and tetragonal In.", "Learned potentials relaxed some other structures of this formula and put them higher, and DFT didn't calculate them, so one may still be lower. The nearest is in space group Pnma, and is estimated to lie about 30 meV per atom higher.", "The relaxed crystal is itself among the listed phases, one from the Materials Project, and the Materials Project or the COD lists a sample in its space group.", "No lower state came from starting with parallel or opposed spins."]}, "run_times": {"relaxation_and_ground_state": ["The learned potential PET-OMat, first guess at the structure, which DFT may not use (9 atoms): 8 s on 4 vCPUs (AMD EPYC).", "Our DFT code, r²SCAN single point, 10 runs (9 atoms): from 14 s (225 k-points, light settings) to 41 s (225 k-points, spin-polarised, light settings) on 4 vCPUs (AMD EPYC), summing to 3.6 min.", "Our DFT code, r²SCAN single point, 4 runs (18 atoms, spin-polarised, light settings): from 15 s (5×5×5 k-mesh) to 35 s (180 k-points) on 16 vCPUs (AMD EPYC), summing to 1.7 min.", "Our DFT code, r²SCAN relaxation (9 atoms, 250 k-points, 7 steps): 36 s on 4 vCPUs (AMD EPYC).", "Our DFT code, r²SCAN relaxation (9 atoms, 637 k-points, 6 steps): 21 s on 16 vCPUs (AMD EPYC).", "Our DFT code, r²SCAN single point with band energies (9 atoms, 250 k-points, bands at 128 k-points): 23 s on 16 vCPUs (AMD EPYC).", "Together these used 56 vCPU-minutes."]}}